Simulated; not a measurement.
{"formula": "SrIn2P2", "space_group": "P6_3/mmc", "property": "point defect", "of": {"defect": "N on P's site"}, "method": {"name": "r²SCAN+rVV10 supercell at one k-point, searched from several starting structures in PBEsol, corrected for its size, and set against HSE06's band edges", "program": "VASP 6.6.1, with our DFT code for the band edges and the permittivity, and pydefect 0.10.1 for the correction", "known_error": "This sort of defect wasn't checked systematically, but donors' levels deeper than 0.1 eV were 0.4 eV from measured ones on average, and anion vacancies' 0.6 eV; formation energies were 0.5 eV off for Schottky and Frenkel pairs, nearly all in halides, and a like calculation of neutral oxygen vacancies was 0.8 eV off."}, "notes": ["Charges from +2 to −2 were calculated, in a supercell of 70 atoms whose images lie 10.9 Å apart. There, at one mean-value k-point, away from Γ, VASP relaxed 16 defect structures with PBEsol, and then, with r²SCAN+rVV10, the best at each charge that the defect held. A relaxation stops, often at its first step in the second functional, once it is predicted to gain under 4 meV more in the first or 8 meV in the second, and that gain is counted. One that runs out of steps may have up to 50 meV left. The size correction (after Kumagai and Oba) uses a static permittivity of 14.6 to 17.9 by axis.", "N₂ is taken as no richer than at 1000 K and 1 bar, and all else is at 0 K."], "caution": "Some of these results are doubtful; see the notes after them.", "structure": {"cell": {"a": 4.105, "c": 17.855}, "sites": [["Sr", "2a", 0, 0, 0], ["In", "4f", "1/3", "2/3", 0.1722], ["P", "4f", "1/3", "2/3", 0.6087]], "relaxed_in": "r²SCAN+rVV10", "starting_structure": "a measured one from the Crystallography Open Database"}, "values": {"host_band_gap_eV": 1.02, "stable_charges": [0, -1], "transition_levels": [{"charges": "0/-1", "above_valence_band_eV": 0.99, "below_conduction_band_eV": 0.02}], "formation_energy_with_fermi_level_at_valence_band_top_eV": {"0": 1.48, "-1": 2.47, "-2": 3.69}, "formation_energy_with_fermi_level_in_mid_gap_eV": 1.48, "growth_for_these_energies": {"favours_the_defect": "most", "chemical_potentials_from_elements_at_0_K_eV": {"N": -1.06, "P": -0.96}, "in_equilibrium_with": ["solid SrIn₆ from Alexandria", "solid SrIn₄ from the Materials Project", "solid Sr₃P₃N₇ from OQMD"]}, "unpaired_electrons": {"0": 0, "-1": 1}}, "ground_state": {"method": "r²SCAN+rVV10", "program": "our DFT code", "energy_above_hull_meV_per_atom": 0, "magnetic_order": "none"}, "notes_on_the_results": {"notes": ["Aligned by the mean electrostatic potential, HSE06's valence-band top lies 0.17 eV below r²SCAN+rVV10's, and its conduction-band bottom 0.07 eV above r²SCAN+rVV10's, whose gap is 0.78 eV with the supercell's settings. Unless it is said below, a deep level stays put while those edges move, so its depth changes by that edge's shift.", "At a charge of 0, it has 3 In at 2.35 Å and 3 Sr at 2.84 Å, where P had 3 In at 2.63 Å and 3 Sr at 3.06 Å. At a charge of −1, with one unpaired electron, it has 3 In at 2.34 to 2.37 Å and 3 Sr at 2.76 to 2.83 Å, where P had 3 In at 2.63 Å and 3 Sr at 3.06 Å.", "With the Fermi level at the valence-band top, the formation energy is 4.78 eV at a charge of +2 and 4.44 eV at +1. By these runs those charges are never stable, and in a larger cell the defect may not keep them.", "At a charge of −2, where it isn't stable, the last carriers may be the band's own, which only so small a cell holds near the defect. The level (0/−1) lies inside r²SCAN's own conduction band, and would leave the gap if it moved with that edge to HSE06's. The level (0/−1) lies so near the conduction-band bottom that the charge −1 may not be stable. An electron that might trap itself beside it wasn't sought. Only the nearest neighbours are listed, so longer bonds may be left out.", "The remaining notes are on the crystal's structure and ground state.", "Learned potentials relaxed some other structures of this formula and put them higher, and DFT didn't calculate them, so one may still be lower.", "At its size, the gap in r²SCAN+rVV10 is typically 20 to 40% too narrow, by our tests, and can be under half the real one."]}, "run_times": {"this_property": ["Our DFT code, r²SCAN single point, 2 runs (10 atoms): 7 s (72 k-points) and 9 s (243 k-points) on 4 vCPUs (AMD EPYC).", "Our DFT code, r²SCAN single point with band energies, 3 runs (10 atoms): from 9 s (128 k-points, bands at 13 k-points) to 19 s (128 k-points, bands at 66 k-points) on 4 vCPUs (AMD EPYC), summing to 38 s.", "Our DFT code, HSE06 single point with band energies (10 atoms, 98 k-points, bands at 1 k-point): 42 s on 16 vCPUs (AMD EPYC).", "Our DFT code, r²SCAN DFPT Γ-point phonons, permittivity and Born charges with their ground state (10 atoms, 128 k-points, further k-points of its own for the field's response): 60 s on 16 vCPUs (AMD EPYC).", "pydefect, finite-size charge corrections, 18 runs: 2 to 3 s each on 4 vCPUs (Intel Xeon), summing to 39 s.", "Its runs, timed or not, include those on the perfect crystal, and any on an element, but not those behind its hull of competing phases."]}}